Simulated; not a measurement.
{"formula": "Fe3Se4S2", "space_group": "Pm", "property": "spin–orbit splittings at the band edges", "method": {"name": "r²SCAN with spin–orbit coupling", "program": "dft", "known_error": "In our tests on 11 semiconductors with no atom heavier than tellurium, r²SCAN's split-off energies were typically 5% under the measured ones (in Carrier and Wei, arXiv:cond-mat/0403409), while its gaps are usually too narrow, and its spin splittings have had only one test against measurement (Sakano et al., arXiv:1205.3005)."}, "notes": ["The bands, and so the gap, were made self-consistent with spin–orbit coupling, with no atom moved.", "Coordinates of k are in the reciprocal axes of the conventional cell."], "values": {"r²SCAN_gap_without_the_coupling_eV": 0.82, "r²SCAN_gap_with_the_coupling_eV": 0.81, "valence_top_at": "near k = (0.44, 0, 0.29)", "conduction_bottom_at": "zone-boundary point k = (0.5, 0.5, −0.5)", "valence_spin_splitting_meV": 2, "conduction_spin_splitting_meV": 0, "conduction_spin_splitting_coefficient_α_eV_Å": "under 0.05"}, "structure": {"cell": {"a": 7.421, "b": 3.517, "c": 10.815, "beta": 99.01}, "sites": [["Fe", "1a", 0, 0, 0], ["Fe", "1a", 0.3325, 0, 0.6751], ["Fe", "1a", 0.6648, 0, 0.3348], ["Fe", "1b", 0.1686, 0.5, 0.3447], ["Fe", "1b", 0.4979, 0.5, 0.0052], ["Fe", "1b", 0.8373, 0.5, 0.6785], ["Se", "1a", 0.0167, 0, 0.6244], ["Se", "1a", 0.3153, 0, 0.0566], ["Se", "1a", 0.3484, 0, 0.2878], ["Se", "1a", 0.6506, 0, 0.7273], ["Se", "1a", 0.6817, 0, 0.9533], ["Se", "1a", 0.9833, 0, 0.3942], ["Se", "1b", 0.6524, 0.5, 0.4794], ["Se", "1b", 0.9857, 0.5, 0.1448], ["S", "1b", 0.0124, 0.5, 0.8663], ["S", "1b", 0.3218, 0.5, 0.8124], ["S", "1b", 0.3414, 0.5, 0.5367], ["S", "1b", 0.6737, 0.5, 0.1984]], "relaxed_in": "r²SCAN", "starting_structure": "a calculated one from the Materials Project"}, "ground_state": {"method": "r²SCAN", "program": "dft", "energy_above_hull_meV_per_atom": 47, "magnetic_order": "none"}, "notes_on_the_results": {"notes": ["Without the coupling, neither edge is a threefold level that lies clear of the other bands, so no split-off energy is given.", "Spins at the valence edge: the band's two branches lie 1.8 meV apart. The edge lies 0.141 Å⁻¹ from the zone-boundary point k = (0.5, 0, −0.5), where time reversal makes them meet, and 47 meV higher than the band there. That is more than the splitting, so the edge has been moved by something else, and no linear coefficient describes it.", "Spins at the conduction edge: the band's two branches lie within 1 meV of each other. Near the zone-boundary point k = (0.5, 0.5, −0.5) they have no splitting that is linear in k, or one with a coefficient under 0.05 eV Å. The fit gives about 0.032, which is too small to be resolved here.", "The remaining notes are on the crystal's structure and ground state.", "At its size, the gap in r²SCAN is typically 20 to 40% too narrow, by our tests, and can be under half the real one."]}, "run_times": {"this_property": ["r²SCAN+SOC single point with band energies (18 atoms, 60 k-points, with a search for the band edges over many further k-points): 2.0 min on 16 vCPUs (AMD EPYC)."]}}